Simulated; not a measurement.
{"formula": "C8H5F2N3S", "space_group": "P2_1/c", "property": "orbital make-up of the electronic states", "method": {"name": "r²SCAN+rVV10, with Löwdin's projections of the states", "program": "our DFT code", "known_error": "In our tests on 61 crystals, our DFT code and VASP agreed within 0.05 eV on a centre and 1 point on a share nine times in ten, but another choice of orbitals often changes a share by 10 to 60% of itself, and typically moves a centre by 0.1 eV, or by 0.3 for an early metal's d and 0.7 for a metal's p."}, "notes": ["Our DFT code projects the states on free atoms' orbitals, made orthogonal by Löwdin's method, and our own script averages over energy, so counts and shares are approximate.", "A shell's centre is the mean energy of the middle 80% of its filled states, over all its element's atoms, and its marks are the means around their 10% and 90% points. Its count includes its share of the bonds, so a formally empty shell has one too.", "Energies are from the valence-band top, and states are counted down to −12 eV. A shell may have gaps between its marks, so its centre is a mean and needn't be a level. Weight in a distant band can pull a mark far out, and the centre too.", "The shares of the highest filled and the lowest empty state are means over any states that are degenerate with them. Those within 0.3 eV can differ, since a flatter band nearby can outweigh that state.", "The rest of the states lies in shells that aren't named, such as most elements' outer s, or in no orbital, as between the atoms.", "The remaining notes are on the crystal's structure and ground state.", "In a crystal of molecules, the gap in r²SCAN+rVV10 was typically 35 to 45% narrower than by G₀W₀ in our tests."], "caution": "Some of these results are doubtful; see the notes after them.", "values": {"filled_shells": {"C 2p": {"electrons_per_atom": 2.6, "centre_eV": -5.65, "lower_mark_eV": -10.4, "upper_mark_eV": -1.3}, "H 1s": {"electrons_per_atom": 0.6, "centre_eV": -6.88, "lower_mark_eV": -10.5, "upper_mark_eV": -4.1}, "N 2p": {"electrons_per_atom": 3.6, "centre_eV": -4.79, "lower_mark_eV": -9.9, "upper_mark_eV": -0.7}, "S 3p": {"electrons_per_atom": 3.9, "centre_eV": -3.75, "lower_mark_eV": -7.9, "upper_mark_eV": -1.4}, "F 2p": {"electrons_per_atom": 5.3, "centre_eV": -6.49, "lower_mark_eV": -9.9, "upper_mark_eV": -3.7}}, "shares_within_0.3_eV_of_the_valence_band_top_percent": {"N 2p": 60, "C 2p": 33, "S 3p": 4, "F 2p": 2, "the rest": 2}, "shares_within_0.3_eV_of_the_conduction_band_bottom_percent": {"C 2p": 64, "N 2p": 21, "S 3p": 7, "F 2p": 2, "the rest": 5}, "shares_of_the_highest_filled_state_percent": {"N 2p": 60, "C 2p": 35, "S 3p": 3, "F 2p": 1, "the rest": 1}, "shares_of_the_lowest_empty_state_percent": {"C 2p": 62, "N 2p": 23, "S 3p": 8, "F 2p": 2, "the rest": 6}}, "structure": {"cell": {"a": 8.444, "b": 8.788, "c": 10.799, "beta": 96.93}, "sites": [["C", "4e", 0.0783, 0.2162, 0.1537], ["C", "4e", 0.1063, 0.1564, 0.5834], ["C", "4e", 0.1368, 0.077, 0.1214], ["C", "4e", 0.1892, 0.1699, 0.4804], ["C", "4e", 0.2254, 0.0564, 0.0208], ["C", "4e", 0.2453, 0.1886, 0.9519], ["C", "4e", 0.292, 0.5895, 0.4901], ["C", "4e", 0.3904, 0.6839, 0.9008], ["H", "4e", 0.0129, 0.2236, 0.2336], ["H", "4e", 0.0641, 0.046, 0.6096], ["H", "4e", 0.2136, 0.0733, 0.4236], ["H", "4e", 0.4379, 0.591, 0.7391], ["H", "4e", 0.5038, 0.0166, 0.3752], ["N", "4e", 0.3312, 0.6968, 0.5717], ["N", "4e", 0.3868, 0.6749, 0.023], ["N", "4e", 0.4404, 0.5723, 0.8317], ["S", "4e", 0.3243, 0.6413, 0.3385], ["F", "4e", 0.1036, 0.5447, 0.6892], ["F", "4e", 0.3249, 0.1762, 0.8517]], "relaxed_in": "r²SCAN+rVV10", "starting_structure": "a measured one from the Crystallography Open Database"}, "ground_state": {"method": "r²SCAN+rVV10", "program": "our DFT code", "energy_above_hull_meV_per_atom": 323, "magnetic_order": "none"}, "notes_on_the_results": {"notes": ["What a shell has below the lowest energy that is counted, as in the 2s bands of N, O and F, is left out, so its count can be short. That limit may run through a band here, so the marks and centres of C 2p and H 1s may depend on it.", "The remaining notes are on the crystal's structure and ground state.", "Its volume ends 8% smaller and its cell's a ends 7% shorter than in the measured structure from which it began. The calculation leaves out thermal and zero-point expansion."]}, "run_times": {"this_property": ["Our DFT code, r²SCAN+rVV10 single point with density of states (76 atoms, 3×3×3 k-mesh, 294-point k-mesh for the density of states): 3.2 min on 16 vCPUs (Intel Xeon)."]}}